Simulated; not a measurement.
{"formula": "Li2FeV(PO4)2F2", "space_group": "P-1", "property": "Bader charges", "method": {"name": "r²SCAN+U (U = 2.5 eV on Fe and 1 eV on V), with Bader's analysis of the density", "program": "our DFT code", "known_error": "In our tests on over 100 crystals, our DFT code's and VASP's mean charges of an element differed by 0.01 e in the median, and by about 0.3 e at most, in perchlorates, where our DFT code's match a calculation with all the electrons."}, "notes": ["A Bader charge is not an oxidation state: in a salt it's usually smaller, and in an alloy it also counts how the atoms share the space.", "Our own script averages the atoms' charges, and gives any maximum of the density on a bond between two like atoms of a non-metal or metalloid to those atoms.", "The remaining notes are on the crystal's structure and ground state.", "In our tests on oxides, the gap in r²SCAN with a U missed measured ones by 0.5 eV on average, and was about as often too wide as too narrow.", "r²SCAN+U can choose the wrong magnetic order, or give one to a crystal that really has none."], "values": {"mean_charges_e": {"Li": 0.92, "Fe": 2.1, "V": 2.07, "P": 3.89, "O": -1.53, "F": -0.79}, "mean_basin_volumes_Å3": {"Li": 3.2, "Fe": 7.3, "V": 7.8, "P": 2.8, "O": 15.1, "F": 13.1}}, "structure": {"cell": {"a": 5.145, "b": 5.311, "c": 7.283, "alpha": 106.95, "beta": 108.61, "gamma": 98.01}, "sites": [["Li", "2i", 0.2695, 0.6182, 0.6856], ["Fe", "1a", 0, 0, 0], ["V", "1b", 0, 0, 0.5], ["P", "2i", 0.3219, 0.6405, 0.2638], ["O", "2i", 0.1234, 0.6628, 0.3879], ["O", "2i", 0.2479, 0.7847, 0.1095], ["O", "2i", 0.3128, 0.3406, 0.1606], ["O", "2i", 0.3688, 0.2397, 0.5778], ["F", "2i", 0.1334, 0.9299, 0.7655]], "relaxed_in": "r²SCAN+U (U = 2.5 eV on Fe and 1 eV on V)", "starting_structure": "a calculated one from the Alexandria database"}, "ground_state": {"method": "r²SCAN+U", "program": "our DFT code", "energy_above_hull_meV_per_atom": 0, "magnetic_order": "antiferromagnetic"}, "run_times": {"this_property": ["Our DFT code, r²SCAN+U single point with Bader charges (32 atoms, 135 k-points, spin-polarised): 46 s on 16 vCPUs (AMD EPYC)."]}}